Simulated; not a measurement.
{"material": "amorphous Al₀.₉Hf₀.₁O₁.₅₅ on monolayer MoTe₂", "family": "amorphous insulators on monolayer channels", "design": {"channel": "MoTe2", "host": "Al", "guest": "Hf", "share": 0.1, "nitrogen": 0}, "what": "one periodic stack of amorphous Al₀.₉Hf₀.₁O₁.₅₅ and monolayer MoTe₂, with two interfaces", "formula": "Al58Hf6Mo12H8O103Te24", "method": "A stack is periodic, with one perfect trigonal prismatic sheet of 12 formula units between the two faces of a film of the insulator. The film was melted and quenched alone by the learned potential PET-MAD, with every mass set to 25 u, and four hydrogens on each face, which extra anions balance (two H₂O in an oxide). Restraints kept it within 21 Å, the anions apart, and each hydrogen on an anion near its face. That potential, with D3's dispersion, laid the sheet on the film and set the stack's height. Then r²SCAN+rVV10 relaxed its atoms for up to about eight steps at Γ, and r²SCAN at one other k-point lined up the sheet and the film's middle by the potentials at their atoms. The insulator's edges are medians over 6 cells of the glass alone, which PET-MAD quenched and r²SCAN relaxed. They are from PBE0 with 1/ε∞ of exact exchange, in one snapshot of PET-MAD's zero-point and 300 K vibrations. The sheet is cut from the 2H crystal, as r²SCAN+rVV10 relaxes that. Its edges are the free sheet's in HSE06, each moved as spin–orbit coupling moves r²SCAN's. The code is our DFT code, but for the crystal, the spin–orbit shifts and the glass's ε∞, which are VASP's.", "check_against_measurements": {"summary": "This method failed its check, against 20 barriers for holes by photoemission on MoS₂ and WS₂ of one or more layers. A change of insulator was 1.31 eV off (root mean square), where 0.5 was allowed and predicting no change gives 1.28. The values were 1.0 eV off, and the worst, one each of TiO₂ and ZnO, 2.5 eV. Three changes of channel on silica were 0.95 eV off, against 0.57. Six conduction edges by internal photoemission were from 0.4 eV too low to 1.4 eV too high. These figures are from before hydrogen was tethered to the anions in the melt. The channel's gap, which the barrier for electrons subtracts, is unchecked, as are the density, the permittivity and the bonds.", "properties": {}}, "caveats": ["The barriers rest on the dipoles of the film's faces, which the potential and the assumed amount of hydrogen set, and the standard errors leave that out. The potential feels no long-range field, and nothing keeps a film unpolarised. So a stack's barriers are for the film's middle, between faces whose own can differ by 2 eV. An insulator that is grown on a sheet may meet it quite differently, and its screening of the sheet's gap isn't included.", "A stack has a gap if r²SCAN gives it over 0.3 eV at its one k-point. The others are averaged in, and the mean is unsound if they are the majority.", "By our own rule, a cell is partly crystallised if its cations' strongest Bragg peak is over half a perfect crystal's. Glassy ones have 0.15 to 0.4 of it, and some lie between.", "The hybrid's gaps of these glasses can miss those of real films by about 2 eV either way. Silica's is 9.9 eV against a measured 8.9 (Afanas'ev and Stesmans, 2000).", "The quick quench leaves defects in some films, such as molecules of water, or silicon with under four anions."], "this_stack": {"electron_barrier_ev": 2.08, "hole_barrier_ev": 3.653, "r2scan_gap_at_one_k_point_ev": 1.524}, "mean_of_all_stacks": {"electron_barrier_ev": 1.473, "hole_barrier_ev": 4.26, "percent_with_a_gap": 100.0}, "partly_crystallised": false, "strongest_bragg_peak_of_the_cations": 0.217, "closest_pair_across_without_hydrogen": {"atoms": "Te–O", "angstrom": 3.37}, "hydrogens_on_no_anion": 0, "oxygens_with_two_or_more_hydrogens": 0, "quench_ps": 14.7, "structure_from_learned_potential": {"lattice_angstrom": [[12.271, 0.0, 0.0], [-6.135, 10.627, 0.0], [0.0, 0.0, 26.491]], "sites_fractional": [["Mo", 0.1727, 0.6906, 0.0613], ["Te", 0.8405, 0.3575, 0.9924], ["Te", 0.8394, 0.3565, 0.1258], ["Mo", 0.3404, 0.0261, 0.061], ["Te", 0.0082, 0.6927, 0.9929], ["Te", 0.006, 0.6916, 0.1287], ["Mo", 0.1744, 0.1916, 0.0607], ["Te", 0.842, 0.8595, 0.9923], ["Te", 0.8404, 0.8589, 0.1282], ["Mo", 0.3404, 0.5254, 0.0602], ["Te", 0.0082, 0.1908, 0.9923], ["Te", 0.0077, 0.1911, 0.1283], ["Mo", 0.5077, 0.8585, 0.0607], ["Te", 0.1739, 0.5254, 0.9926], ["Te", 0.1737, 0.5238, 0.1284], ["Mo", 0.5071, 0.3586, 0.0604], ["Te", 0.1739, 0.025, 0.993], ["Te", 0.1744, 0.0259, 0.129], ["Mo", 0.6743, 0.6932, 0.0596], ["Te", 0.3402, 0.3579, 0.9927], ["Te", 0.3408, 0.3594, 0.1282], ["Mo", 0.8406, 0.0253, 0.0602], ["Te", 0.5067, 0.6921, 0.9923], ["Te", 0.5071, 0.6909, 0.1281], ["Mo", 0.6716, 0.1901, 0.0596], ["Te", 0.3396, 0.8574, 0.994], ["Te", 0.3402, 0.8585, 0.1287], ["Mo", 0.8411, 0.5261, 0.0597], ["Te", 0.5056, 0.1914, 0.9925], ["Te", 0.5073, 0.193, 0.1286], ["Mo", 0.0076, 0.8591, 0.0609], ["Te", 0.6735, 0.5247, 0.9923], ["Te", 0.6751, 0.5275, 0.1268], ["Mo", 0.0087, 0.3577, 0.0599], ["Te", 0.6738, 0.0244, 0.9918], ["Te", 0.6737, 0.0253, 0.128], ["Al", 0.1454, 0.0246, 0.5226], ["Al", 0.5457, 0.065, 0.5518], ["O", 0.8954, 0.4954, 0.2382], ["O", 0.2509, 0.408, 0.5858], ["O", 0.8, 0.0833, 0.7053], ["O", 0.8457, 0.1195, 0.5058], ["Al", 0.9715, 0.155, 0.7158], ["O", 0.1308, 0.9126, 0.3543], ["O", 0.4561, 0.965, 0.3868], ["O", 0.7894, 0.4347, 0.4498], ["O", 0.4552, 0.6882, 0.7228], ["O", 0.2076, 0.0681, 0.6946], ["O", 0.2508, 0.2281, 0.3167], ["O", 0.6728, 0.1983, 0.574], ["O", 0.5345, 0.3243, 0.7714], ["Hf", 0.8313, 0.5872, 0.2758], ["Al", 0.9033, 0.8808, 0.4825], ["Al", 0.4629, 0.5969, 0.4104], ["O", 0.8274, 0.1763, 0.8118], ["O", 0.3771, 0.9828, 0.7105], ["O", 0.3921, 0.2496, 0.8564], ["Al", 0.5359, 0.6645, 0.6675], ["Al", 0.2801, 0.1373, 0.2703], ["O", 0.595, 0.6006, 0.7241], ["Al", 0.758, 0.7954, 0.2952], ["O", 0.5346, 0.5504, 0.6249], ["O", 0.9318, 0.3245, 0.4608], ["Al", 0.1133, 0.7419, 0.3584], ["Al", 0.821, 0.6341, 0.5452], ["Hf", 0.075, 0.7503, 0.4705], ["O", 0.9019, 0.7355, 0.4947], ["Al", 0.115, 0.3258, 0.6226], ["Al", 0.4758, 0.4056, 0.2563], ["O", 0.1133, 0.6329, 0.6127], ["O", 0.6434, 0.4549, 0.2408], ["O", 0.1096, 0.8243, 0.728], ["Al", 0.9866, 0.269, 0.5187], ["Hf", 0.1343, 0.4794, 0.4316], ["Al", 0.6904, 0.8665, 0.4143], ["O", 0.3258, 0.7763, 0.5653], ["Al", 0.2774, 0.8929, 0.5754], ["Al", 0.9718, 0.3066, 0.8035], ["O", 0.1517, 0.9956, 0.2527], ["O", 0.8537, 0.9186, 0.4248], ["O", 0.9581, 0.189, 0.3055], ["O", 0.4461, 0.676, 0.3542], ["O", 0.8412, 0.406, 0.6392], ["O", 0.3749, 0.1124, 0.3171], ["Al", 0.8695, 0.5057, 0.391], ["O", 0.928, 0.4154, 0.3643], ["Al", 0.7105, 0.9654, 0.6576], ["Al", 0.971, 0.4863, 0.5964], ["Al", 0.0494, 0.8838, 0.2941], ["Al", 0.2758, 0.6727, 0.6186], ["O", 0.5897, 0.1283, 0.7649], ["O", 0.0781, 0.1044, 0.3888], ["Al", 0.5122, 0.6489, 0.2984], ["O", 0.9795, 0.6665, 0.4024], ["O", 0.2841, 0.7453, 0.6784], ["O", 0.6859, 0.8077, 0.6604], ["O", 0.7776, 0.3077, 0.7334], ["Al", 0.981, 0.0512, 0.5903], ["O", 0.2596, 0.2459, 0.7693], ["O", 0.5252, 0.2971, 0.4922], ["O", 0.7619, 0.5133, 0.3482], ["Al", 0.7209, 0.5705, 0.7295], ["O", 0.4215, 0.4817, 0.8071], ["O", 0.5367, 0.5098, 0.4115], ["O", 0.4538, 0.0259, 0.4993], ["O", 0.1557, 0.0766, 0.5891], ["Al", 0.1346, 0.7355, 0.6701], ["O", 0.4235, 0.0147, 0.6003], ["O", 0.0311, 0.2119, 0.5759], ["Al", 0.1431, 0.0091, 0.4047], ["O", 0.0053, 0.0781, 0.7606], ["Al", 0.4821, 0.5947, 0.7638], ["O", 0.108, 0.2225, 0.6728], ["O", 0.6211, 0.7893, 0.2614], ["O", 0.053, 0.416, 0.6462], ["O", 0.7492, 0.8422, 0.5161], ["Al", 0.6828, 0.3056, 0.6181], ["Al", 0.3337, 0.9848, 0.3595], ["Al", 0.4134, 0.3356, 0.7972], ["O", 0.2146, 0.8171, 0.4242], ["O", 0.9226, 0.914, 0.308], ["O", 0.3494, 0.0222, 0.8955], ["O", 0.3182, 0.5672, 0.4363], ["O", 0.6684, 0.9824, 0.4423], ["O", 0.8453, 0.7186, 0.7025], ["Al", 0.7446, 0.1558, 0.7571], ["O", 0.1658, 0.6143, 0.3794], ["O", 0.1743, 0.8698, 0.6306], ["Al", 0.5275, 0.9996, 0.4466], ["O", 0.4856, 0.6716, 0.5367], ["Al", 0.4127, 0.5364, 0.5809], ["O", 0.9903, 0.4587, 0.7933], ["O", 0.3057, 0.0774, 0.4128], ["Hf", 0.903, 0.027, 0.3586], ["Al", 0.8276, 0.7933, 0.6492], ["O", 0.8085, 0.0102, 0.6019], ["Al", 0.6219, 0.6898, 0.5047], ["Al", 0.404, 0.2502, 0.3545], ["O", 0.8144, 0.7252, 0.2499], ["O", 0.9833, 0.9944, 0.5296], ["Al", 0.4514, 0.7966, 0.5237], ["Al", 0.9548, 0.6958, 0.7383], ["O", 0.9639, 0.9474, 0.6449], ["O", 0.2575, 0.1832, 0.5008], ["O", 0.3845, 0.3322, 0.6756], ["O", 0.1165, 0.3508, 0.376], ["Hf", 0.9468, 0.4217, 0.7045], ["Al", 0.6333, 0.2992, 0.4457], ["O", 0.6603, 0.1741, 0.4486], ["O", 0.3944, 0.6364, 0.6279], ["O", 0.5866, 0.9385, 0.5485], ["O", 0.5883, 0.3722, 0.5953], ["O", 0.0626, 0.5746, 0.477], ["O", 0.0081, 0.7197, 0.3017], ["Al", 0.245, 0.2268, 0.7019], ["O", 0.3812, 0.2578, 0.2295], ["O", 0.6586, 0.4349, 0.6912], ["Al", 0.5329, 0.4155, 0.6506], ["Al", 0.115, 0.1551, 0.8063], ["O", 0.2741, 0.8261, 0.3329], ["O", 0.9671, 0.3865, 0.5493], ["O", 0.8305, 0.7092, 0.5997], ["O", 0.8809, 0.5292, 0.5481], ["Al", 0.1242, 0.9811, 0.6407], ["Al", 0.7936, 0.1552, 0.4472], ["Al", 0.9107, 0.4442, 0.4967], ["Al", 0.4231, 0.8146, 0.7162], ["O", 0.1783, 0.8936, 0.5292], ["O", 0.3131, 0.0242, 0.7943], ["Al", 0.284, 0.079, 0.8532], ["O", 0.8587, 0.1558, 0.3873], ["O", 0.6486, 0.647, 0.3252], ["O", 0.552, 0.9376, 0.6729], ["O", 0.1423, 0.0714, 0.8506], ["Al", 0.6143, 0.5066, 0.3586], ["Al", 0.7459, 0.9786, 0.5386], ["Hf", 0.3439, 0.7612, 0.3902], ["Al", 0.9586, 0.296, 0.3541], ["Al", 0.4875, 0.0421, 0.6612], ["O", 0.0705, 0.9336, 0.4597], ["O", 0.4431, 0.5281, 0.256], ["O", 0.5919, 0.723, 0.4429], ["Al", 0.3828, 0.2222, 0.4509], ["O", 0.4312, 0.8176, 0.4602], ["O", 0.6617, 0.5728, 0.5222], ["Al", 0.4423, 0.0034, 0.7758], ["O", 0.0003, 0.3029, 0.7376], ["Al", 0.5506, 0.4127, 0.5356], ["O", 0.1423, 0.3429, 0.4895], ["Al", 0.2379, 0.9749, 0.7349], ["Al", 0.2503, 0.3202, 0.5256], ["O", 0.4334, 0.8605, 0.7783], ["O", 0.7214, 0.8873, 0.3479], ["O", 0.093, 0.2852, 0.833], ["Al", 0.6204, 0.2867, 0.7301], ["O", 0.8319, 0.5848, 0.7751], ["Al", 0.1932, 0.2607, 0.3712], ["O", 0.4159, 0.4265, 0.5334], ["O", 0.5821, 0.2046, 0.6691], ["O", 0.3247, 0.2945, 0.4073], ["O", 0.521, 0.2711, 0.4004], ["O", 0.5013, 0.3874, 0.3206], ["O", 0.0088, 0.6071, 0.703], ["H", 0.8702, 0.4318, 0.2127], ["H", 0.6413, 0.3769, 0.2335], ["H", 0.6128, 0.7648, 0.2264], ["H", 0.0178, 0.2116, 0.2784], ["H", 0.1715, 0.3572, 0.8435], ["H", 0.9338, 0.4853, 0.8064], ["H", 0.3195, 0.9336, 0.898], ["H", 0.4725, 0.272, 0.8713]]}, "structure_after_r2scan": {"lattice_angstrom": [[12.271, 0.0, 0.0], [-6.135, 10.627, 0.0], [0.0, 0.0, 26.491]], "sites_fractional": [["Mo", 0.2403, 0.7349, 0.0541], ["Te", 0.9117, 0.4049, 0.9865], ["Te", 0.9123, 0.4051, 0.1182], ["Mo", 0.4114, 0.0764, 0.0545], ["Te", 0.0791, 0.7404, 0.9849], ["Te", 0.077, 0.7389, 0.1226], ["Mo", 0.2433, 0.2365, 0.054], ["Te", 0.9125, 0.9066, 0.9864], ["Te", 0.9118, 0.9067, 0.1208], ["Mo", 0.4116, 0.5759, 0.0537], ["Te", 0.0797, 0.2389, 0.9849], ["Te", 0.0788, 0.2389, 0.1221], ["Mo", 0.5817, 0.9062, 0.0539], ["Te", 0.2455, 0.5731, 0.9851], ["Te", 0.2444, 0.5715, 0.1225], ["Mo", 0.5815, 0.4069, 0.0537], ["Te", 0.2458, 0.0727, 0.9858], ["Te", 0.2443, 0.0724, 0.1231], ["Mo", 0.7434, 0.7379, 0.0532], ["Te", 0.4119, 0.4067, 0.987], ["Te", 0.4122, 0.4069, 0.1208], ["Mo", 0.9118, 0.0754, 0.0533], ["Te", 0.5784, 0.7397, 0.9852], ["Te", 0.5792, 0.7392, 0.1219], ["Mo", 0.7407, 0.2348, 0.0531], ["Te", 0.4107, 0.9054, 0.9887], ["Te", 0.4108, 0.9052, 0.1209], ["Mo", 0.9124, 0.5764, 0.0527], ["Te", 0.5769, 0.2393, 0.9853], ["Te", 0.5791, 0.2405, 0.1226], ["Mo", 0.0812, 0.9062, 0.0538], ["Te", 0.7448, 0.573, 0.9848], ["Te", 0.7472, 0.5749, 0.1213], ["Mo", 0.0829, 0.4055, 0.0531], ["Te", 0.7443, 0.0716, 0.9848], ["Te", 0.7454, 0.0728, 0.1221], ["Al", 0.13, 0.0136, 0.5234], ["Al", 0.5305, 0.0536, 0.5542], ["O", 0.8585, 0.4796, 0.2345], ["O", 0.2343, 0.3988, 0.5879], ["O", 0.786, 0.072, 0.7082], ["O", 0.8298, 0.1082, 0.5076], ["Al", 0.9571, 0.1439, 0.7195], ["O", 0.1141, 0.8997, 0.3547], ["O", 0.439, 0.9538, 0.3886], ["O", 0.7737, 0.4241, 0.4507], ["O", 0.4452, 0.6905, 0.7251], ["O", 0.1953, 0.0569, 0.6941], ["O", 0.2361, 0.2157, 0.3185], ["O", 0.6566, 0.1863, 0.5773], ["O", 0.5264, 0.3263, 0.7732], ["Hf", 0.8097, 0.5789, 0.2747], ["Al", 0.8872, 0.869, 0.4842], ["Al", 0.447, 0.5862, 0.4112], ["O", 0.8086, 0.1654, 0.8132], ["O", 0.3622, 0.9598, 0.7117], ["O", 0.3872, 0.247, 0.8575], ["Al", 0.5206, 0.6576, 0.6703], ["Al", 0.2631, 0.1254, 0.2703], ["O", 0.5772, 0.5925, 0.7265], ["Al", 0.7466, 0.7902, 0.2967], ["O", 0.5199, 0.5419, 0.6276], ["O", 0.915, 0.313, 0.4628], ["Al", 0.097, 0.7303, 0.3586], ["Al", 0.8051, 0.6221, 0.5466], ["Hf", 0.0593, 0.7392, 0.4712], ["O", 0.8856, 0.7234, 0.496], ["Al", 0.099, 0.3135, 0.6249], ["Al", 0.4566, 0.3957, 0.2558], ["O", 0.0967, 0.6185, 0.6147], ["O", 0.6238, 0.4587, 0.2375], ["O", 0.0921, 0.8118, 0.728], ["Al", 0.9713, 0.258, 0.5202], ["Hf", 0.1156, 0.4676, 0.4314], ["Al", 0.6736, 0.8551, 0.4162], ["O", 0.31, 0.7645, 0.5674], ["Al", 0.2636, 0.8828, 0.5763], ["Al", 0.9547, 0.2938, 0.8066], ["O", 0.1349, 0.9829, 0.2535], ["O", 0.837, 0.9083, 0.4275], ["O", 0.938, 0.1767, 0.3068], ["O", 0.4351, 0.6689, 0.3553], ["O", 0.8242, 0.3935, 0.6416], ["O", 0.3593, 0.1008, 0.3174], ["Al", 0.8535, 0.4961, 0.3916], ["O", 0.9169, 0.407, 0.3674], ["Al", 0.6968, 0.9558, 0.6599], ["Al", 0.9542, 0.4723, 0.5989], ["Al", 0.03, 0.8692, 0.2938], ["Al", 0.2603, 0.6615, 0.6213], ["O", 0.568, 0.1165, 0.7683], ["O", 0.0627, 0.0932, 0.3907], ["Al", 0.4995, 0.641, 0.2988], ["O", 0.9636, 0.6564, 0.4035], ["O", 0.2651, 0.7295, 0.6812], ["O", 0.6725, 0.7986, 0.6621], ["O", 0.7584, 0.2928, 0.7346], ["Al", 0.9664, 0.0401, 0.592], ["O", 0.2488, 0.24, 0.7711], ["O", 0.5087, 0.2867, 0.4927], ["O", 0.7467, 0.5011, 0.3479], ["Al", 0.701, 0.5579, 0.7323], ["O", 0.4132, 0.4807, 0.8094], ["O", 0.5228, 0.501, 0.4105], ["O", 0.4371, 0.0126, 0.5021], ["O", 0.1412, 0.0655, 0.5899], ["Al", 0.1168, 0.7213, 0.6715], ["O", 0.4083, 0.0028, 0.6026], ["O", 0.0171, 0.2009, 0.5775], ["Al", 0.1264, 0.996, 0.4052], ["O", 0.9954, 0.0709, 0.7644], ["Al", 0.4686, 0.5954, 0.7667], ["O", 0.0923, 0.2105, 0.6754], ["O", 0.61, 0.7817, 0.2626], ["O", 0.0327, 0.3993, 0.649], ["O", 0.7328, 0.8301, 0.5183], ["Al", 0.6659, 0.295, 0.6209], ["Al", 0.3175, 0.9736, 0.3598], ["Al", 0.4031, 0.3347, 0.7989], ["O", 0.1987, 0.8063, 0.4252], ["O", 0.9103, 0.9077, 0.3111], ["O", 0.3901, 0.0215, 0.8682], ["O", 0.3008, 0.5559, 0.436], ["O", 0.6514, 0.9711, 0.4441], ["O", 0.8267, 0.7053, 0.7038], ["Al", 0.7225, 0.1418, 0.7596], ["O", 0.1503, 0.6046, 0.38], ["O", 0.1582, 0.8563, 0.6314], ["Al", 0.5099, 0.9873, 0.4486], ["O", 0.4688, 0.6593, 0.5385], ["Al", 0.3972, 0.5258, 0.5838], ["O", 0.9701, 0.4447, 0.7956], ["O", 0.2891, 0.0661, 0.4136], ["Hf", 0.8872, 0.0174, 0.3612], ["Al", 0.8118, 0.7817, 0.6506], ["O", 0.7945, 0.0002, 0.6038], ["Al", 0.6053, 0.6779, 0.5065], ["Al", 0.3883, 0.2395, 0.3541], ["O", 0.8126, 0.7291, 0.2514], ["O", 0.9677, 0.9823, 0.5312], ["Al", 0.4354, 0.785, 0.5257], ["Al", 0.9372, 0.6833, 0.7392], ["O", 0.9497, 0.9352, 0.646], ["O", 0.242, 0.1729, 0.5018], ["O", 0.3682, 0.3185, 0.6756], ["O", 0.0989, 0.3377, 0.377], ["Hf", 0.9292, 0.408, 0.7076], ["Al", 0.6171, 0.289, 0.4462], ["O", 0.6428, 0.163, 0.4508], ["O", 0.3789, 0.6257, 0.6304], ["O", 0.5713, 0.9269, 0.5502], ["O", 0.5723, 0.3612, 0.5967], ["O", 0.0459, 0.5636, 0.478], ["O", 0.991, 0.7054, 0.3026], ["Al", 0.2307, 0.2147, 0.7039], ["O", 0.3614, 0.2477, 0.2299], ["O", 0.6432, 0.4257, 0.6921], ["Al", 0.5174, 0.4059, 0.652], ["Al", 0.1069, 0.1474, 0.8097], ["O", 0.2589, 0.8149, 0.3337], ["O", 0.9528, 0.3758, 0.551], ["O", 0.815, 0.6983, 0.6008], ["O", 0.8636, 0.516, 0.5501], ["Al", 0.1096, 0.9689, 0.6412], ["Al", 0.7762, 0.1437, 0.4492], ["Al", 0.895, 0.433, 0.4984], ["Al", 0.4042, 0.8151, 0.7201], ["O", 0.1631, 0.8829, 0.5304], ["O", 0.2942, 0.0252, 0.7899], ["Al", 0.2834, 0.0774, 0.8519], ["O", 0.8424, 0.146, 0.3894], ["O", 0.6377, 0.6359, 0.3235], ["O", 0.5408, 0.9309, 0.6747], ["O", 0.1412, 0.0698, 0.855], ["Al", 0.5996, 0.4953, 0.3579], ["Al", 0.731, 0.9671, 0.5407], ["Hf", 0.3284, 0.7507, 0.3913], ["Al", 0.941, 0.2839, 0.3549], ["Al", 0.473, 0.0314, 0.6638], ["O", 0.0542, 0.9221, 0.4607], ["O", 0.4227, 0.5174, 0.2587], ["O", 0.5751, 0.7111, 0.4449], ["Al", 0.3664, 0.2117, 0.4512], ["O", 0.4143, 0.8057, 0.4621], ["O", 0.6455, 0.5608, 0.5235], ["Al", 0.4247, 0.9947, 0.7911], ["O", 0.9865, 0.2919, 0.7411], ["Al", 0.5344, 0.4005, 0.537], ["O", 0.1267, 0.3321, 0.4912], ["Al", 0.226, 0.9609, 0.7326], ["Al", 0.2342, 0.3094, 0.5276], ["O", 0.4129, 0.8505, 0.7839], ["O", 0.7065, 0.8751, 0.3502], ["O", 0.0742, 0.2698, 0.8363], ["Al", 0.6025, 0.2756, 0.7327], ["O", 0.8151, 0.573, 0.7765], ["Al", 0.1774, 0.2492, 0.3724], ["O", 0.3998, 0.4145, 0.5365], ["O", 0.5631, 0.1942, 0.6716], ["O", 0.3099, 0.2857, 0.4081], ["O", 0.5048, 0.26, 0.4008], ["O", 0.4877, 0.376, 0.3198], ["O", 0.9912, 0.5934, 0.7048], ["H", 0.921, 0.4807, 0.2124], ["H", 0.6325, 0.3944, 0.22], ["H", 0.6044, 0.7648, 0.2268], ["H", 0.9909, 0.1953, 0.2775], ["H", 0.1152, 0.3088, 0.8675], ["H", 0.9181, 0.4758, 0.8097], ["H", 0.3833, 0.9677, 0.8964], ["H", 0.4685, 0.2698, 0.8715]]}, "definitions": "The barrier for holes is the channel's valence edge less the insulator's, and that for electrons is the insulator's conduction edge less the channel's. By our own rule, the glass's valence edge passes over one filled level for every 20 anions, which in oxides usually puts it 0.2 to 0.7 eV under the highest, and with nitrogen can put it further. Its conduction edge passes over up to as many empty levels that are spread over fewer than ten atoms.", "run_times": ["r²SCAN and HSE06 on the channel in our DFT code, 2 runs (3 to 12 atoms): 17 to 235 s each on 16 vCPUs (AMD EPYC, Intel Xeon).", "melt, quench and vibrations of the glass with PET-MAD, 6 runs (120 atoms): 1,011 to 3,952 s each on 4 vCPUs (AMD EPYC, Intel Xeon).", "r²SCAN relaxation of the glass in our DFT code, 6 runs (120 atoms): 106 to 282 s each on 16 vCPUs (AMD EPYC, Intel Xeon).", "levels of the glass in our DFT code, once with HSE06 and twice with dielectric-dependent PBE0, 6 runs (120 atoms): 231 to 403 s each on 16 vCPUs (AMD EPYC, Intel Xeon).", "melt and quench of the film with PET-MAD, 16 runs (175 atoms): 2,437 to 3,177 s each on 4 vCPUs (AMD EPYC).", "relaxation of the sheet on the film with PET-MAD and D3, 16 runs (211 atoms): 517 to 1,259 s each on 4 vCPUs (AMD EPYC).", "r²SCAN+rVV10 relaxation of the stack in our DFT code, 16 runs (211 atoms): 103 to 193 s each on 16 vCPUs (AMD EPYC, Intel Xeon)."]}